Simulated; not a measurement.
{"step": "Al(C2H5)2(Cp)* → Al(C2H5)(Cp)* + C2H5*", "abbreviations": {"Cp": "cyclopentadienyl, C5H5"}, "face": "NiAl(110)", "about": "Part of a network of reactions for the thermal atomic layer deposition of NiAl on itself. The slab was cut from the crystal at rev-vdW-DF2's lattice (a = 2.881 Å), and is 6.2 Å thick, with its lowest 50% of atoms held and Al and Ni outermost. In rev-vdW-DF2 it had the lowest surface energy of 8 endings of 5 low-index faces that aren't polar, each in its smallest cell, at chemical potentials midway between those of the film's equilibria with its two neighbouring solids. In rev-vdW-DF2's tests of this slab with Cl, CO and an adatom, a finer k-mesh than the energies' moved an energy of adsorption by up to 0.02 eV (1.2%), a wider cell (where the site was the same) by 0.01 eV (1.1%), and more held layers by 0.04 eV (2.9%), where the percentages are of those energies' mean size.", "method": "Plane-wave PAW DFT in our DFT code. rev-vdW-DF2 made the structures and vibrations, from starts that learned potentials proposed, and r²SCAN+rVV10, optB88-vdW and RPBE are single points on those structures. optB88-vdW is close kin to rev-vdW-DF2, so their agreement shows little, and RPBE has no dispersion, so it binds large fragments too weakly. A star marks what is adsorbed. Each fragment is alone in its cell on a clean face, where a film that grows is crowded and rough. Energies are electronic, with no zero-point energy unless they say so. The slab is Al56Ni56, with its lowest 56 atoms held, in a cell of 1.64 nm² by 25 Å, with a dipole correction. Its k-mesh is 2×2 shifted for structures and 3×3 for energies, which are extrapolated from a Gaussian smearing of 0.2 eV. Each energy had a search for lower electronic states. rev-vdW-DF2's also tested for a magnet, and the other methods have spin only where it found one. Wavenumbers are with the slab held still, so by the reduced mass the stretch of a bond to one of its atoms is too low, by up to about half where that atom is much the lighter. Reactants and products are each at their lowest found, and apart, from runs that aren't among those timed here. Free molecules and solids were relaxed in rev-vdW-DF2 too, in cells and meshes of their own, and each method has one cutoff for them and the slab. Atoms count as bonded within 1.22 times the sum of their covalent radii plus 0.1 Å, and hollows of different stacking aren't told apart.", "search": "The learned potential PET-MAD began 18 scans and 40 guesses with the bonds half made, and refined the lowest, which it also tried at 24 other places. Another learned potential climbed from 32 copies of the lowest tops. DFT tried 4 of the lowest paths, and a lower one may exist. Moves between sites and conformers are taken to be faster than the step. One calculator jumped between all these structures, which is the likely cause of any warning on its trajectory's energy.", "known_errors": ["Against 15 barriers of small molecules on Ru, Rh, Ir and NiAl, derived from measurements (three are those of functionals that match molecular beams, one of them RPBE), the mean absolute error was 0.41 eV (46% of the mean size) in rev-vdW-DF2, 0.50 (55%) in r²SCAN+rVV10, 0.35 (39%) in optB88-vdW and 0.16 (18%) in RPBE. On average rev-vdW-DF2 put the 7 from the gas 0.56 eV (77%) too low, the 5 splittings on the surface 0.29 eV (31%) too low and the 3 recombinations 0.28 eV (22%) too high. In rev-vdW-DF2, 29 differences between them of over 0.2 eV (0.87 on average) were 58% off, and 86% had the right sign. So rev-vdW-DF2 missed our pass mark (0.2 eV and 25%, with differences under 50% off and 85% right in sign). RPBE met it. Trends between faces are barely tested. No measured case had a halogen, a precursor or a large ligand, or was on Mo or a silicide.", "In all 26 whole reactions that were checked against tabulated enthalpies (of metal halides, carbonyls and RuO₄), all four methods put the way from the gaseous precursor to the film too far uphill, by a mean 1.6 to 1.9 eV a molecule (47% to 57% of the mean size). Their spread doesn't show this error, and how it's shared among the steps is unknown.", "A random 162 steps were searched again on PET-MAD alone, about three times as hard and from another seed. In rev-vdW-DF2 its top was over 0.1 eV lower (about 14% of a typical barrier) in 24, and that much higher in 11. Only 10 of the lower ones were converged saddles that lead to the products, and those were at most 0.5 eV lower.", "As a test of the program alone, VASP made r²SCAN+rVV10 single points on the same structures for 1099 steps of smaller fragments without spin. Its barriers differed from our DFT code's by a mean 0.004 eV (0.6% of their mean size), and by at most 0.03."], "outcome": "The top is a saddle that was converged on DFT's forces, with a negative curvature along its mode. DFT relaxations from its two sides gave the structures before and after it. Those could stop at 0.05 eV/Å, so either may be a shelf and no true minimum.", "top_above_the_reactants_eV": {"rev-vdW-DF2": 0.34, "r²SCAN+rVV10": 0.59, "optB88-vdW": 0.12, "RPBE": 0.04, "range": "0.55 eV, 202% of their mean size (0.47 eV without RPBE)"}, "top_above_the_free_molecule_eV": {"rev-vdW-DF2": -1.01, "r²SCAN+rVV10": -1.13, "optB88-vdW": -1.09, "RPBE": 0.58, "range": "1.71 eV, 180% of their mean size (0.12 eV without RPBE)", "signs": "differ, but only by RPBE's"}, "reaction_energy_eV": {"rev-vdW-DF2": 0.14, "r²SCAN+rVV10": 0.4, "optB88-vdW": -0.07, "RPBE": -0.27, "range": "0.67 eV, 305% of their mean size (0.47 eV without RPBE)", "signs": "differ"}, "rates": {"about": "By transition-state theory, at kT/h over the highest in free energy of the top and the two sides, with no tunnelling, diffusion or count of equivalent paths. Where two fragments meet, a constant is per site, and is to be multiplied by both coverages. The adsorbate's atoms vibrate harmonically on a rigid slab, with imaginary modes and those under 50 cm⁻¹ raised to that, which understates the entropy of what is loosely bound.", "°C": [200, 300, 400], "forward": {"rev-vdW-DF2_zero_point_change_to_the_top_eV": 0.03, "rev-vdW-DF2_prefactor_over_the_top_at_300_°C_per_s": "1.2e+13", "log10_rate_constant_per_s": {"rev-vdW-DF2": [9.1, 9.8, 10.3], "r²SCAN+rVV10": [6.5, 7.6, 8.5], "optB88-vdW": [11.5, 11.8, 12.0], "RPBE": [12.3, 12.5, 12.6], "range": [5.8, 4.9, 4.1], "range_without_RPBE": [5.0, 4.2, 3.5]}}, "backward": {"rev-vdW-DF2_zero_point_change_to_the_top_eV": 0.02, "rev-vdW-DF2_prefactor_over_the_top_at_300_°C_per_s": "1.9e+11", "log10_rate_constant_per_s": {"rev-vdW-DF2": [8.9, 9.3, 9.6], "r²SCAN+rVV10": [9.1, 9.4, 9.7], "optB88-vdW": [9.1, 9.4, 9.7], "RPBE": [7.7, 8.3, 8.7], "range": [1.4, 1.1, 1.0], "range_without_RPBE": [0.2, 0.1, 0.1]}}, "from_the_gas": {"about": "Of an ideal gas that is trapped at every collision, and then either leaves or takes this step, on 15 sites a nm².", "collisions_per_site_and_s_at_10_Pa": [6600.0, 6000.0, 5500.0], "log10_chance_per_collision": {"rev-vdW-DF2": [0.0, 0.0, 0.0], "r²SCAN+rVV10": [0.0, 0.0, 0.0], "optB88-vdW": [0.0, 0.0, 0.0], "RPBE": [-12.9, -11.7, -10.8], "range": [12.9, 11.7, 10.8], "range_without_RPBE": [0.0, 0.0, 0.0]}}}, "in_rev-vdW-DF2": {"apart": {"Al(C2H5)2(Cp)*": "Al to 2 Al and 2 Ni; C to 1 Al and 1 Ni (×2); C to 1 Ni (×2); C to 1 Al", "Al(C2H5)(Cp)*": "Al to 2 Al and 2 Ni", "C2H5*": "C to 1 Al"}, "along_the_path": {"before": {"eV_against_the_top_on_the_structures_mesh": -0.01, "parting_Al1–C9_Å": 2.25, "bonded": "Al to 2 Al and 1 Ni; C to 1 Al"}, "top": {"eV_against_the_top_on_the_structures_mesh": 0.0, "parting_Al1–C9_Å": 2.58, "bonded": "Al to 2 Al and 1 Ni; C to 1 Al"}, "after": {"eV_against_the_top_on_the_structures_mesh": -0.13, "parting_Al1–C9_Å": 3.62, "bonded": "Al to 2 Al and 2 Ni; C to 1 Al"}}, "at_the_top": {"bonds_to_the_slab_Å": {"Al1–Ni(s)": [2.34], "Al1–Al(s)": [2.93, 3.03], "C9–Al(s)": [2.11]}, "own_bonds_Å": {"Al1–C2": 2.0, "C2–C5": 1.53, "C9–C12": 1.53, "C16–C18": 1.38, "Al1–C20": 2.12, "C18–C20": 1.46, "C20–C22": 1.44, "C16–C24": 1.44, "C22–C24": 1.4}, "bader_charge_e": -0.13, "bader_charges_e": {"Al1": 2.01, "C2": -0.65, "C5": 0.03, "C9": -0.66, "C12": 0.03, "C16": -0.07, "C18": -0.1, "C20": -0.47, "C22": -0.08, "C24": -0.17}, "work_function_eV": {"clean": 4.87, "with_it": 4.45}, "d_band_centre_of_the_bonded_atoms_when_clean_eV": -1.54, "largest_move_of_a_slab_atom_Å": 0.36, "wavenumbers_cm-1": "55i 44 55 60 73 91 96 115 118 131 145 172 181 191 212 228 249 307 364 376 516 545 576 591 613 716 756 763 818 823 857 868 875 901 931 942 974 979 982 999 1041 1056 1106 1158 1159 1188 1216 1234 1312 1353 1358 1367 1381 1385 1403 1430 1432 1446 1456 1457 2845 2881 2902 2913 2916 2922 2974 2977 2987 2988 3042 3089 3110 3121 3130", "structure_Å": "Al1 0.00 0.00 2.12; C2 0.56 1.64 3.12; H3 1.64 1.76 2.89; H4 0.08 2.53 2.66; C5 0.34 1.66 4.63; H6 -0.72 1.50 4.90; H7 0.64 2.62 5.08; H8 0.92 0.88 5.14; C9 -2.52 0.38 2.45; H10 -3.31 -0.40 2.49; H11 -1.79 -0.05 3.17; C12 -3.04 1.70 3.06; H13 -3.23 1.60 4.14; H14 -2.32 2.52 2.91; H15 -3.98 2.00 2.57; C16 1.80 -3.03 2.89; H17 2.76 -3.49 2.66; C18 1.62 -1.78 3.46; H19 2.40 -1.10 3.79; C20 0.18 -1.54 3.56; H21 -0.24 -0.95 4.39; C22 -0.47 -2.73 3.09; H23 -1.54 -2.91 3.10; C24 0.52 -3.62 2.66; H25 0.34 -4.65 2.33; Al(s) -2.30 0.40 0.36; Al(s) 0.04 2.08 -0.09; Ni(s) 0.07 -0.45 -0.17"}}, "notes": ["Whatever has over nine atoms other than H is in a wider cell than the rest. Each energy is taken against its own cell's clean slab.", "In RPBE the reactant lies above the free molecule at this structure, so that method's rates here mean little.", "No barrier was sought between the gas and its adsorbed state."], "doubts": ["Some of these results are doubtful; see the notes after them."], "notes_on_the_results": {"doubts": ["Al(C2H5)2(Cp)* has a ring that lies on the slab, and holds its Al by only one carbon, so it's well on the way to splitting."]}, "run_times": ["a search for a fragment's poses with the learned potential PET-MAD (137 atoms): 1,264 s on 16 vCPUs (AMD EPYC).", "a search for a step's saddles with the learned potential PET-MAD (137 atoms): 1,176 s on 16 vCPUs (AMD EPYC).", "rev-vdW-DF2 search for a saddle and its ends in our DFT code, with the learned potential PET-MAD choosing the steps, 2 runs (137 atoms): 1,254 to 1,694 s each on 16 vCPUs (AMD EPYC).", "rev-vdW-DF2 relaxation of a slab in our DFT code (112 atoms): 39 s on 16 vCPUs (AMD EPYC).", "rev-vdW-DF2 single point on a slab in our DFT code, with a search for lower electronic states, 3 runs (112 to 137 atoms): 30 to 506 s each on 16 vCPUs (AMD EPYC).", "r²SCAN+rVV10 single point on a slab in our DFT code, with a search for lower electronic states, 2 runs (112 to 137 atoms): 181 to 370 s each on 16 vCPUs (AMD EPYC).", "optB88-vdW single point on a slab in our DFT code, with a search for lower electronic states, 2 runs (112 to 137 atoms): 49 to 105 s each on 16 vCPUs (AMD EPYC).", "RPBE single point on a slab in our DFT code, with a search for lower electronic states, 2 runs (112 to 137 atoms): 39 to 89 s each on 16 vCPUs (AMD EPYC).", "searches for saddles and their ends with a learned potential, and not DFT (137 atoms): 23 s on one shared H100.", "rev-vdW-DF2 force constants of an adsorbate by finite differences in our DFT code, 5 runs (137 atoms): 1,086 to 1,486 s each on 16 vCPUs (AMD EPYC)."]}